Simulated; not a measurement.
{"formula": "CaMg2WO6", "space_group": "R3", "property": "Bader charges", "method": {"name": "r²SCAN, with Bader's analysis of the density", "program": "our DFT code", "known_error": "In our tests on over 100 crystals, our DFT code's and VASP's mean charges of an element differed by 0.01 e in the median, and by about 0.3 e at most, in perchlorates, where our DFT code's match a calculation with all the electrons."}, "notes": ["Sites are numbered by element in the order of the structure's list, and are given only where an element's atoms differ by 0.05 e or more.", "A Bader charge is not an oxidation state: in a salt it's usually smaller, and in an alloy it also counts how the atoms share the space.", "Our own script averages the atoms' charges, and gives any maximum of the density on a bond between two like atoms of a non-metal or metalloid to those atoms.", "The values leave out spin–orbit coupling.", "The remaining notes are on the crystal's structure and ground state.", "In a wide-gap oxide of Ti, V, Nb, Ta, Mo or W, the gap in r²SCAN is typically 0 to 15% below the measured edge of absorption, by our tests.", "With spin–orbit coupling a gap in r²SCAN is usually too narrow, so it needn't be nearer the real one than the gap without."], "structure": {"cell": {"a": 5.282, "c": 14.267}, "sites": [["Ca", "3a", 0, 0, 0], ["Mg", "3a", 0, 0, 0.217], ["Mg", "3a", 0, 0, 0.7192], ["W", "3a", 0, 0, 0.5173], ["O", "9b", 0.0258, 0.3445, 0.121], ["O", "9b", 0.0767, 0.7054, 0.2761]], "relaxed_in": "r²SCAN", "starting_structure": "a calculated one from the Alexandria database"}, "values": {"mean_charges_e": {"Ca": 1.6, "Mg": 1.76, "W": 3.15, "O": -1.38}, "charges_of_unlike_sites_e": {"O1": -1.34, "O2": -1.41}, "mean_basin_volumes_Å3": {"Ca": 11.5, "Mg": 4.8, "W": 8.7, "O": 14.2}}, "ground_state": {"method": "r²SCAN", "program": "our DFT code", "energy_above_hull_meV_per_atom": 83, "magnetic_order": "none"}, "run_times": {"this_property": ["Our DFT code, r²SCAN single point with Bader charges (10 atoms, 7×7×7 k-mesh): 16 s on 4 vCPUs (AMD EPYC)."]}}